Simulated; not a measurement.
{"formula": "Cu2CoGa", "space_group": "F-43m", "property": "relaxed structure and formation energy", "method": {"name": "r²SCAN", "program": "dft", "known_error": "On magnetic metals in our tests, it missed measured formation enthalpies by 0.08 eV per atom and volumes by 2% on average. Its competing phases and elements may have used any of our builds. Put on one zero, their energies agreed within 0.13 meV per atom in nine of ten, but about one magnetic run in fifty ended in another state."}, "notes": ["A learned potential took the relaxation's first steps, and DFT finished it. No distortion of lower symmetry was looked for, except any that an order of spins or orbitals brings, so the crystal may be unstable against one.", "The hull is built from a list of measured and predicted phases of these elements, in the same method. Most of those were relaxed by a learned potential and then loosely by DFT, which in a few left the potential's cell as it was.", "In our tests the cohesive energies of 22 transition metals missed by 0.4 eV per atom on average, and a compound carries its elements' errors in proportion.", "The states at the Fermi level are averaged over about 0.1 eV.", "A label such as Cu1 counts that element's sites, in the structure's order.", "The formation energy is relative to fcc Cu, ferromagnetic fcc Co (lower in r²SCAN than its usual form) and α-Ga.", "Our list of phases has no other structure of this formula, so none was compared.", "r²SCAN puts the magnetic metals Cr, Fe and Co too low in energy beside many of their compounds, so one that has been made can seem unstable, most of all where that element is among its competing phases. In our tests, the formation energies of CoSb, Co₂P, Zr₂Co, HfCo₂, FeGe, FeSi and Cr₃Si lay about 0.1 to 0.2 eV per atom above measured ones, but those of Pt's alloys with Cr or Fe (CrPt₃, FePt, FePt₃ and Fe₃Pt) lay about as far below.", "r²SCAN can give a metal moments that are too large, or that the real one lacks, and can choose the wrong order."], "structure": {"cell": {"a": 5.765}, "sites": [["Cu", "4a", 0, 0, 0], ["Cu", "4c", 0.25, 0.25, 0.25], ["Co", "4b", 0.5, 0.5, 0.5], ["Ga", "4d", 0.75, 0.75, 0.75]], "relaxed_in": "r²SCAN", "before_relaxation": {"source": "a calculated one from the Open Quantum Materials Database", "space_group": "F-43m", "cell": {"a": 5.757}, "sites": [["Cu", "4a", 0, 0, 0], ["Cu", "4c", 0.25, 0.25, 0.25], ["Co", "4b", 0.5, 0.5, 0.5], ["Ga", "4d", 0.75, 0.75, 0.75]]}}, "values": {"formation_energy_eV_per_atom": -0.04, "energy_above_hull_meV_per_atom": 61, "cohesive_energy_eV_per_atom": 3.88, "band_gap_eV": 0.0, "states_at_fermi_level_per_eV_per_atom": 0.34, "unenhanced_sommerfeld_coefficient_mJ_per_K2_per_mol_of_atoms": 0.79, "density_g_per_cm3": 8.87, "volume_Å3_per_atom": 11.97, "magnetic_order": "antiferromagnetic", "kind_of_order_is_decided_in_this_method": true, "net_moment_μB_per_formula_unit": 0.0, "dimensions_of_bonding": 3, "is_polar": false, "nearest_neighbours_Å": {"Cu–Co": 2.5, "Cu–Ga": 2.5}, "neighbours": {"Cu1": "4 Ga at 2.50 Å, 4 Cu at 2.50 Å and 6 Co at 2.88 Å", "Cu2": "4 Co at 2.50 Å, 4 Cu at 2.50 Å and 6 Ga at 2.88 Å", "Co": "10 Cu (4 at 2.50 and 6 at 2.88 Å) and 4 Ga at 2.50 Å", "Ga": "10 Cu (4 at 2.50 and 6 at 2.88 Å) and 4 Co at 2.50 Å"}, "lowest_mixture_of_other_formulas": [{"formula": "Cu5Ga", "space_group": "P-62m", "share_of_atoms": 0.6, "formation_energy_eV_per_atom": -0.075, "structure_is_by_analogy": true}, {"formula": "CoGa", "space_group": "Pm-3m", "share_of_atoms": 0.3, "formation_energy_eV_per_atom": -0.189, "structure_is_from": "the Materials Project"}, {"formula": "Co", "share_of_atoms": 0.1}], "energy_above_that_mixture_meV_per_atom": 61}, "run_times": {"relaxation_and_ground_state": ["The learned potential PET-OMat, first guess at the structure, which DFT may not use (4 atoms): 8 s on 4 vCPUs (AMD EPYC).", "r²SCAN single point, 7 runs: from 7 s (4 atoms, 6×6×6 k-mesh, spin-polarised) to 57 s (16 atoms, 256 k-points, spin-polarised, light settings) on 4 vCPUs (Intel Xeon), summing to 3.4 min.", "r²SCAN relaxation (4 atoms, 9×9×9 k-mesh, spin-polarised, 5 steps): 17 s on 4 vCPUs (Intel Xeon).", "r²SCAN relaxation (4 atoms, 16×16×16 k-mesh, spin-polarised, 5 steps): 14 s on 16 vCPUs (Intel Xeon).", "r²SCAN single point with band energies (8 atoms, 864 k-points, bands at 205 k-points, spin-polarised): 33 s on 16 vCPUs (Intel Xeon).", "Together these used 28 vCPU-minutes."]}}